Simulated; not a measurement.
{"formula": "Y2Se3", "space_group": "C2/c", "property": "orbital make-up of the electronic states", "method": {"name": "r²SCAN+rVV10, with Löwdin's projections of the states", "program": "our DFT code", "known_error": "In our tests on 61 crystals, our DFT code and VASP agreed within 0.05 eV on a centre and 1 point on a share nine times in ten, but another choice of orbitals often changes a share by 10 to 60% of itself, and typically moves a centre by 0.1 eV, or by 0.3 for an early metal's d and 0.7 for a metal's p."}, "notes": ["Our DFT code projects the states on free atoms' orbitals, made orthogonal by Löwdin's method, and our own script averages over energy, so counts and shares are approximate.", "A shell's centre is the mean energy of the middle 80% of its filled states, over all its element's atoms, and its marks are the means around their 10% and 90% points. Its count includes its share of the bonds, so a formally empty shell has one too.", "Energies are from the valence-band top, and states are counted down to −17 eV. A shell may have gaps between its marks, so its centre is a mean and needn't be a level. Weight in a distant band can pull a mark far out, and the centre too.", "The shares of the highest filled and the lowest empty state are means over any states that are degenerate with them. Those within 0.3 eV can differ, since a flatter band nearby can outweigh that state.", "The rest of the states lies in shells that aren't named, such as most elements' outer s, or in no orbital, as between the atoms. Most metals' empty p shells aren't projected on, so their neighbours' counts and shares take in part of that weight.", "The d shell of Y is wide enough to take in part of the neighbours' states, so its weight in the filled states can be too high.", "These states are calculated without spin–orbit coupling, which would split Se 4p.", "The remaining notes are on the crystal's structure and ground state.", "The gap in r²SCAN+rVV10 is typically 20 to 30% too narrow, by our tests."], "caution": "The crystal's structure or ground state is in some doubt; see the notes after the results.", "values": {"filled_shells": {"Y 4d": {"electrons_per_atom": 1.8, "centre_eV": null, "lower_mark_eV": null, "upper_mark_eV": -1.1}, "Se 4p": {"electrons_per_atom": 4.7, "centre_eV": -1.85, "lower_mark_eV": -3.2, "upper_mark_eV": -0.5}}, "shares_within_0.3_eV_of_the_valence_band_top_percent": {"Se 4p": 91, "Y 4d": 8, "the rest": 2}, "shares_within_0.3_eV_of_the_conduction_band_bottom_percent": {"Y 4d": 86, "Se 4p": 10, "the rest": 4}, "shares_of_the_highest_filled_state_percent": {"Se 4p": 96, "Y 4d": 2, "the rest": 1}, "shares_of_the_lowest_empty_state_percent": {"Y 4d": 92, "Se 4p": 4, "the rest": 4}}, "structure": {"cell": {"a": 7.128, "b": 12.077, "c": 7.018, "beta": 109.61}, "sites": [["Y", "4e", 0, 0.2429, 0.25], ["Y", "4e", 0, 0.5864, 0.25], ["Se", "4c", 0.25, 0.25, 0], ["Se", "8f", 0.2352, 0.4133, 0.4979]], "relaxed_in": "r²SCAN+rVV10", "starting_structure": "a calculated one from the Alexandria database"}, "ground_state": {"method": "r²SCAN+rVV10", "program": "our DFT code", "energy_above_hull_meV_per_atom": 24, "magnetic_order": "none"}, "notes_on_the_results": {"notes": ["Part of Y 4d lies far down, among the s bands, which pull its lower mark down to −10.6 eV, and can pull its centre too, which comes out at −2.87 eV, so neither is given as a value.", "The remaining notes are on the crystal's structure and ground state.", "The crystal lies 24 meV per atom above another structure of this formula, one from the Materials Project in space group Fddd."]}, "run_times": {"this_property": ["Our DFT code, r²SCAN+rVV10 single point with density of states (10 atoms, 100 k-points, 900-point k-mesh for the density of states): 39 s on 16 vCPUs (AMD EPYC)."]}}